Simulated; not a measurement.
{"formula": "NiGeSe3", "space_group": "C2/m", "property": "spin–orbit splittings at the band edges", "method": {"name": "r²SCAN with spin–orbit coupling", "program": "dft", "known_error": "In our tests on 11 semiconductors with no atom heavier than tellurium, r²SCAN's split-off energies were typically 5% under the measured ones (in Carrier and Wei, arXiv:cond-mat/0403409), while its gaps are usually too narrow, and its spin splittings have had only one test against measurement (Sakano et al., arXiv:1205.3005)."}, "notes": ["The bands, and so the gap, were made self-consistent with spin–orbit coupling, with no atom moved.", "The crystal has an inversion, which with time reversal keeps every level twofold, so no band's spins are split.", "Coordinates of k are in the reciprocal axes of the conventional cell."], "caution": "The crystal's structure or ground state is in some doubt; see the notes after the results.", "structure": {"cell": {"a": 14.774, "b": 3.513, "c": 9.271, "beta": 104.78}, "sites": [["Ni", "4i", 0.1194, 0, 0.4676], ["Ge", "4i", 0.4133, 0, 0.2017], ["Se", "4i", 0.1303, 0, 0.9699], ["Se", "4i", 0.3159, 0, 0.3728], ["Se", "4i", 0.4204, 0, 0.7003]], "relaxed_in": "r²SCAN+rVV10", "starting_structure": "a calculated one from the Alexandria database"}, "values": {"r²SCAN_gap_without_the_coupling_eV": 0.8, "r²SCAN_gap_with_the_coupling_eV": 0.79, "valence_top_at": "near k = (0.17, 0, 0.42)", "conduction_bottom_at": "near k = (0.02, 0.23, −0.5)", "valence_spin_splitting_meV": 0, "valence_spin_splitting_coefficient_α_eV_Å": 0, "conduction_spin_splitting_meV": 0, "conduction_spin_splitting_coefficient_α_eV_Å": 0}, "ground_state": {"method": "r²SCAN+rVV10", "program": "dft", "energy_above_hull_meV_per_atom": 49, "magnetic_order": "none"}, "notes_on_the_results": {"notes": ["Without the coupling, neither edge is a threefold level that lies clear of the other bands, so no split-off energy is given.", "The remaining notes are on the crystal's structure and ground state.", "The crystal's relaxation moved far from the starting structure.", "At its size, the gap in r²SCAN+rVV10 is typically 20 to 40% too narrow, by our tests, and can be under half the real one."]}, "run_times": {"this_property": ["r²SCAN single point, 2 runs (10 atoms): 13 s (60 k-points) and 28 s (180 k-points) on 4 vCPUs (AMD EPYC).", "r²SCAN single point with band energies (10 atoms, 120 k-points, bands at 139 k-points): 10 s on 16 vCPUs (AMD EPYC).", "r²SCAN single point with band energies, 2 runs (10 atoms, 120 k-points): 17 s (bands at 15 k-points) and 20 s (bands at 20 k-points) on 4 vCPUs (AMD EPYC).", "r²SCAN+SOC single point with band energies (10 atoms, 60 k-points, with a search for the band edges over many further k-points): 16 s on 16 vCPUs (AMD EPYC).", "Together these used 12 vCPU-minutes."]}}